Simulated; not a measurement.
{"formula": "CuInUTe3", "space_group": "Cmcm", "property": "magnetic ground state among collinear orders", "method": {"name": "r²SCAN+rVV10", "program": "dft", "known_error": "On compounds of Ce, Yb and the actinides in our tests, it told rightly whether a magnet has a net moment or is an antiferromagnet in 29 of 41, and gave moments to 30 of 43 that have no magnetic order. Its competing phases and elements may have used any of our builds. Put on one zero, their energies agreed within 0.13 meV per atom in nine of ten, but about one magnetic run in fifty ended in another state."}, "notes": ["The moments are spins alone, and a site's is that within a sphere whose radius is about 0.4 of its atom's shortest bond.", "A label such as Te1 counts that element's sites, in the structure's order.", "The values with spin–orbit coupling rest on a further run, with no atom moved and the spins started along c. All the others leave it out. A small change in an actinide's spin doesn't show that the coupling matters little.", "The polarisation is averaged over about 0.1 eV.", "A partly filled 5f shell has several states in r²SCAN, and a calculation can end in one that is up to 0.1 eV per atom above the lowest, with another gap and another ranking of the magnetic orders. In our tests, r²SCAN's volumes for metals with moments on uranium ran from 4% too small to 7% too large.", "The moments on uranium are the spins alone, without the orbital moment, which opposes the spin and is usually as large or larger. The real moments on uranium, and their order, may be quite different, and in many such metals they vanish.", "r²SCAN+rVV10 can give a metal moments that are too large, or that the real one lacks, and can choose the wrong order."], "caution": "Some of these results are doubtful; see the notes after them.", "structure": {"cell": {"a": 4.258, "b": 15.037, "c": 11.23}, "sites": [["Cu", "4c", 0, 0.4696, 0.25], ["In", "4c", 0, 0.7555, 0.25], ["U", "4a", 0, 0, 0], ["Te", "4c", 0, 0.0756, 0.25], ["Te", "8f", 0, 0.3625, 0.0661]], "relaxed_in": "r²SCAN+rVV10", "starting_structure": "a calculated one from the Open Quantum Materials Database"}, "values": {"magnetic_order": "ferromagnetic", "kind_of_order_is_decided_in_this_method": false, "net_moment_μB_per_formula_unit": 2.01, "magnetisation_T": 0.13, "site_moments_μB": {"Cu": -0.05, "U": 2.21, "Te1": -0.07, "Te2": -0.07}, "spin_polarisation_at_fermi_level_percent": 87, "with_spin_orbit": {"sizes_of_spin_moments_μB": {"U": 2.06}, "net_spin_moment_μB_per_formula_unit": 1.93}, "without_it_on_the_same_k_points": {"sizes_of_spin_moments_μB": {"U": 2.22}, "net_spin_moment_μB_per_formula_unit": 2.01}, "list_of_orders": [{"order": "spins opposed in none of the U–U pairs at 4.23 Å and half at 5.60 Å", "energy_meV_per_magnetic_atom": -0.4}, {"order": "parallel spins", "energy_meV_per_magnetic_atom": 0}, {"order": "spins opposed in all of the U–U pairs at 4.23 Å and none at 5.60 Å", "energy_meV_per_magnetic_atom": 4.5}, {"order": "spins opposed in all of the U–U pairs at 4.23 Å and half at 5.60 Å", "energy_meV_per_magnetic_atom": 7.6}]}, "ground_state": {"method": "r²SCAN+rVV10", "program": "dft", "energy_above_hull_meV_per_atom": 74}, "notes_on_the_results": {"notes": ["By their coarse meshes of k-points, the list's energies can be several meV off.", "The magnetic order is undecided, since the lowest states are too close to rank with confidence. One of them has opposed spins and no net moment, and the values are for another.", "This is the lowest state found from 11 collinear starts. The list's distances and energies, per U, are from rougher runs with fewer k-points, on the structure relaxed from parallel spins. With the two compared states relaxed and with the full k-points, the best other state lies 0.4 meV per U higher. The list leaves out further states, from +8.2 up.", "It isn't a half-metal: the minority spin has a gap of 1.22 eV, but the Fermi level lies 0.07 eV below it. DFT can miss strong correlation in the 5f bands of uranium, so the real states at the Fermi level may be quite different."]}}